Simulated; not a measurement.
{"formula": "Rb3Se2S", "space_group": "P-62m", "property": "spin–orbit splittings at the band edges", "method": {"name": "r²SCAN with spin–orbit coupling", "program": "dft", "known_error": "In our tests on 11 semiconductors with no atom heavier than tellurium, r²SCAN's split-off energies were typically 5% under the measured ones (in Carrier and Wei, arXiv:cond-mat/0403409), while its gaps are usually too narrow, and its spin splittings have had only one test against measurement (Sakano et al., arXiv:1205.3005)."}, "notes": ["The bands, and so the gap, were made self-consistent with spin–orbit coupling, with no atom moved.", "The remaining notes are on the crystal's structure and ground state.", "The gap in r²SCAN+rVV10 is typically 20 to 30% too narrow, by our tests."], "values": {"r²SCAN_gap_without_the_coupling_eV": 1.23, "r²SCAN_gap_with_the_coupling_eV": 1.12, "valence_top_at": "Γ", "conduction_bottom_at": "A", "valence_spin_splitting_meV": 0, "valence_spin_splitting_coefficient_α_eV_Å": "under 0.05", "conduction_spin_splitting_meV": 0, "conduction_spin_splitting_coefficient_α_eV_Å": "under 0.05"}, "structure": {"cell": {"a": 9.096, "c": 6.134}, "sites": [["Rb", "3f", 0.2992, 0, 0], ["Rb", "3g", 0.6527, 0, 0.5], ["Se", "4h", "1/3", "2/3", 0.1968], ["S", "2e", 0, 0, 0.3267]], "relaxed_in": "r²SCAN+rVV10", "starting_structure": "a calculated one from the Open Quantum Materials Database"}, "ground_state": {"method": "r²SCAN+rVV10", "program": "dft", "energy_above_hull_meV_per_atom": 8, "magnetic_order": "none"}, "notes_on_the_results": {"notes": ["Without the coupling, neither edge is a threefold level that lies clear of the other bands, so no split-off energy is given.", "Spins at the valence edge: the band's two branches lie within 1 meV of each other. Near Γ they have no splitting that is linear in k, or one with a coefficient under 0.05 eV Å. The fit gives about 0.012, which is too small to be resolved here.", "Spins at the conduction edge: the band's two branches lie within 1 meV of each other. Near A they have no splitting that is linear in k, or one with a coefficient under 0.05 eV Å."]}, "run_times": {"this_property": ["r²SCAN single point, 2 runs (12 atoms): 24 s (36 k-points) and 27 s (96 k-points) on 4 vCPUs (Intel Xeon).", "r²SCAN single point with band energies (12 atoms, 36 k-points, bands at 44 k-points): 5 s on 16 vCPUs (AMD EPYC).", "r²SCAN single point with band energies, 2 runs (12 atoms, 36 k-points): 23 s (bands at 12 k-points) and 30 s (bands at 6 k-points) on 4 vCPUs (Intel Xeon).", "r²SCAN+SOC single point with band energies (12 atoms, 36 k-points, with a search for the band edges over many further k-points): 26 s on 16 vCPUs (AMD EPYC).", "Together these used 15 vCPU-minutes."]}}